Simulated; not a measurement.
{"formula": "RbDyO2", "space_group": "R-3m", "property": "point defect", "of": {"defect": "Zr on Dy's site"}, "method": {"name": "r²SCAN supercell at one k-point, searched from several starting structures in PBEsol, corrected for its size, and set against HSE06's band edges", "program": "VASP 6.6.1, with our DFT code for the band edges and the permittivity, and pydefect 0.10.1 for the correction"}, "notes": ["Charges from +1 to −1 were calculated, in a supercell of 48 atoms whose images lie 9.7 Å apart. There, at one mean-value k-point, away from Γ, VASP relaxed nine defect structures with PBEsol, and then, with r²SCAN, the best at each charge that the defect held. A relaxation stops, often at its first step in the second functional, once it is predicted to gain under 4 meV more in the first or 8 meV in the second, and that gain is counted. One that runs out of steps may have up to 50 meV left. The size correction (after Kumagai and Oba) uses a static permittivity of 10.0 to 17.0 by axis.", "Aligned by the mean electrostatic potential, HSE06's valence-band top lies 0.72 eV below r²SCAN's, and its conduction-band bottom 0.27 eV above r²SCAN's, whose gap is 4.08 eV with the supercell's settings. The 4f electrons of Dy are held in the core, so any band edge, level or trapping that they would bring is left out. Unless it is said below, a deep level stays put while those edges move, so its depth changes by that edge's shift.", "The remaining notes are on the crystal's structure and ground state.", "Dy is calculated as trivalent, with its 4f electrons held in the core, so their moment and levels are left out. Its PAW file is pslibrary's, regenerated with an added f projector that was set by agreement with VASP.", "The gap in r²SCAN is usually too narrow, but the 4f levels that are left out, above all Pr's and Tb's, can really lie inside a wide gap, and make the real one narrower still."], "caution": "Some of these results are doubtful; see the notes after them.", "structure": {"cell": {"a": 3.478, "c": 19.527}, "sites": [["Rb", "3a", 0, 0, 0], ["Dy", "3b", 0, 0, 0.5], ["O", "6c", 0, 0, 0.2253]], "relaxed_in": "r²SCAN", "starting_structure": "a measured one from the Crystallography Open Database"}, "values": {"host_band_gap_eV": 5.08, "stable_charges": [1, 0], "further_charges_may_be_stable": true, "transition_levels": [{"charges": "+1/0", "above_valence_band_eV": 4.54, "below_conduction_band_eV": 0.53, "kind": "electron localised at the defect"}], "formation_energy_with_fermi_level_at_valence_band_top_eV": {"+1": -3.33, "0": 1.21}, "formation_energy_with_fermi_level_in_mid_gap_eV": -0.79, "growth_for_these_energies": {"favours_the_defect": "most", "chemical_potentials_from_elements_at_0_K_eV": {"Zr": -3.24, "Dy": -3.4}, "in_equilibrium_with": ["elemental Rb", "solid Dy₂O₃ from the Materials Project", "solid Rb₂ZrO₃ from the Materials Project"]}, "unpaired_electrons_outside_4f_shells": {"+1": 0, "0": 1}, "capture_of_a_carrier": {"charge_before": 0, "captures": "hole", "zero_phonon_line_eV": 4.54, "relaxation_energy_eV": 0.95, "mean_phonon_energy_meV": 59, "huang_rhys_factor": 16.2, "classical_barrier_to_nonradiative_capture_eV": 3.42, "emission_peak_if_radiative_eV": 3.6, "emission_width_at_300_K_eV": 0.62}}, "ground_state": {"method": "r²SCAN", "program": "our DFT code", "energy_above_hull_meV_per_atom": 0, "magnetic_order_without_4f_moments": "none"}, "notes_on_the_results": {"notes": ["At the level (+1/0) the electron is localised on a single Zr (one with 6 O neighbours). Its energy is taken from the orbital that it fills, in the distorted cell with that orbital empty, since r²SCAN would spread it out, and moves with the conduction-band bottom from r²SCAN to HSE06. It isn't known whether the defect can turn negative, since no starting structure put a second electron into the first one's distortion.", "At a charge of +1, it has 6 O at 2.16 Å, where Dy had 6 O at 2.31 Å. At a charge of 0 the defect has the localised electron. 63% of its orbital is on one Zr. The Zr's 6 bonds to O, of 2.16 Å, lengthen by between 0.06 and 0.10 Å.", "At a charge of 0 the defect can capture a hole from the valence-band top, which frees 4.54 eV. The atoms then move, by 1.6 amu^½ Å in mass-weighted distance, and give 0.95 eV to phonons, so the emission peaks at 3.60 eV. Of that relaxation, 0.44 eV is the correction for the cell's size, mostly for the ions' polarisation beyond it. The motion and its forces are only those within the cell. By the forces that set off that motion, the phonons' mean energy is 59 meV, and so the Huang–Rhys factor is 16. That makes the band 0.55 eV wide at half its height in the cold, and 0.62 eV at 300 K. The two states' parabolas cross 3.4 eV up, which is the classical barrier to capture without light. Any error in HSE06's gap passes into these energies. Stiff modes rule the phonons' mean energy, so the Huang–Rhys factor is a lower bound. The hole is taken from its band's edge, though by this method it first traps itself in this crystal, by 0.49 eV, which would lower the zero-phonon line by as much. In our tests in GaN, this method's emission peaks were 0.15 to 0.9 eV too low.", "Where Zr has a partly filled d or f shell, its levels are less sure, since r²SCAN misplaces such a shell. At a charge of −1 the extra electrons spread widely from each of the search's usual starting structures that settled in PBEsol, whose conduction band lies too low. So three distorted starting structures were relaxed again at a k-point where that band lies 0.30 eV higher. None gave a settled structure with those electrons localised in the gap. A DX centre isn't ruled out.", "O₂ is taken as no richer than at 1000 K and 1 bar, and all else is at 0 K. With the Fermi level less than 3.33 eV above the valence-band top its energy is below zero, so it would form until it had pushed the Fermi level back.", "Only the nearest neighbours are listed, so longer bonds may be left out. HSE06 often makes so wide a gap too narrow, by a few tenths of an eV or, in the widest, by over 2 eV, so levels may lie further from one edge or both than is given, and one just inside the true gap may be missed. The edges' error also passes into the formation energies of charged states, and of those with a shallow or localised carrier.", "Another form of this crystal is 2 meV per atom lower, so this one may be unstable to a distortion that this supercell can't hold."], "on_the_method": {"known_error": "Twenty donors' levels were 0.15 eV from measured ones on average, but the seven deeper than 0.1 eV were 0.4 off and the worst 1.4; formation energies were 0.5 eV off for Schottky and Frenkel pairs, nearly all in halides, and a like calculation of neutral oxygen vacancies was 0.8 eV off."}}, "run_times": {"this_property": ["Our DFT code, r²SCAN single point (4 atoms, 196 k-points): 5 s on 4 vCPUs (AMD EPYC).", "Our DFT code, HSE06 single point with band energies (4 atoms, 81 k-points, bands at 2 k-points): 19 s on 16 vCPUs (AMD EPYC).", "Our DFT code, r²SCAN single point with band energies (4 atoms, 432 k-points, bands at 4 k-points): 7 s on 4 vCPUs (AMD EPYC).", "Our DFT code, r²SCAN DFPT Γ-point phonons, permittivity and Born charges with their ground state (4 atoms, 196 k-points, 256-point k-mesh for the field's response in a reduced basis, 672-point k-mesh for the sum of the electric susceptibility): 99 s on 4 vCPUs (Intel Xeon 6975P-C).", "pydefect, finite-size charge corrections, 12 runs: 2 to 4 s each on 4 vCPUs (AMD EPYC), summing to 32 s.", "Its runs, timed or not, include those on the perfect crystal, and any on an element, but not those behind its hull of competing phases."]}}